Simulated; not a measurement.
{"material": "amorphous SiO₂/largely crystalline HfO₂ with an oxide layer of 75% P and 25% Dy", "family": "dipole layers between amorphous silica and largely crystalline hafnia", "design": {"dopant": "Dy", "codopant": "P", "share": 75}, "added_cations_1e14_per_cm2": {"Dy": 1.81, "P": 5.44}, "method": "Learned potentials made this structure. NEP89 quenched the two films, and PET-MAD relaxed them, and then, with every mass set to 25 u, melted the middle of the stack at 5000 K, held it at 3200 K for 4.5 ps, cooled it to 1400 K in 9 ps and then to 100 K, and relaxed it. r²SCAN in our DFT code at 500 eV (PAW, Γ point, dipole correction) then relaxed it for up to 12 steps, towards 0.12 eV/Å. Atoms tagged 0 stayed where the potentials put them, and those tagged 2 moved as one body. The undoped stacks' and crystalline oxides' values were calculated beforehand in our DFT code, with the same PAW files. A threshold shift is the vacuum step of a blank, which is the same stack with a layer of HfO₂, less this stack's. The learned potential is poor for open 4f shells, so it melted Y in place of Dy, and only the DFT relaxation tells the two apart. There Dy is trivalent, with its 4f electrons held in the core, so their levels are left out of the gap. In trials with P alone, no chain of bonds joined the silica to the hafnia in 3 of 16 cells. The shift of such a cell is that of two separate faces with the oxide between them, and not of a bonded gate stack.", "check_against_measurements": "This method missed its check: for six elements, differences between mean shifts were 0.32 V off, where 0.25 was allowed and predicting no change gives 0.44. That supports a large change's direction, and not its size. The other quantities are unchecked. Measured with Dy alone, in other stacks: about −0.25 V from a 1 nm cap, of which an unknown share reached the interface (Van Elshocht et al., Journal of Vacuum Science and Technology B 27, 209, 2009). No measured shift was compared for P.", "limits": "There is no silicon channel, gate metal or fixed charge, and the layer was put at the interface by hand. The potentials have no explicit long-range electrostatics. PET-MAD's energies favour large dipoles more than r²SCAN's do, so it probably exaggerates differences between layers. The slab's free faces can set its gap. The melt's height is fixed by an assumed volume for each oxide, which the added thickness mostly repeats.", "note": "This is one small glass. Its step scatters from glass to glass by 0.6 to 1.2 V, depending on the layer, so only the mean of many is a prediction. A state's shares are as our DFT code divides it among the atoms, and another division would give other shares.", "caution": "Some of these results are doubtful; see the notes after them.", "zero_of_the_shifts": "The blank only adds HfO₂ to HfO₂, which should shift nothing, yet its vacuum step lies 0.26 ± 0.05 V from that of the stack with no layer, for an unknown cause. So the zero of these shifts is unsure by about that much, and those from the blank were mostly more negative than the measured ones.", "threshold_shift_of_all_cells_V": {"mean": -0.463, "standard_error": 0.103, "cells": 126, "mean_from_the_stack_with_no_layer": -0.189}, "r2SCAN": {"vacuum_step_hafnia_less_silica_eV": -1.928, "slab_gap_eV": 4.064, "highest_filled_state_shares": {"Si": 0.03, "O": 0.95, "Hf": 0.0, "P": 0.01, "Dy": 0.01}, "lowest_empty_state_shares": {"Si": 0.0, "O": 0.4, "Hf": 0.6, "P": 0.0, "Dy": 0.0}, "threshold_shift_V": 0.075, "largest_force_left_eV_per_angstrom": 0.468, "dopants": {"Dy": {"effective_coordination_number": 4.8, "oxygen_bond_angstrom": 2.207, "share_of_its_oxygens_on_Si": 0.3, "share_of_its_oxygens_on_Hf": 0.3}, "P": {"effective_coordination_number": 3.85, "oxygen_bond_angstrom": 1.534, "share_of_its_oxygens_on_Si": 0.13, "share_of_its_oxygens_on_Hf": 0.61}}, "Si_O_Si_bridges": 44, "oxygens_on_one_Si": 8, "O_O_bonds": 0}, "structure_from_the_learned_potentials": {"cell_angstrom": [10.5, 10.5, 30.0], "elements": "Si Si Si O O O O O Si O O O O O O O O O Si O Si O O O Si O O O O O Si O Si O O Si Si O Si Si Si O O O Si O O O Si O O Si O Si Si O O O O O O O O Si O O O Si Si O Si Si Hf O O Hf Hf O Hf O O O O O O Hf O Hf O Hf Hf O O Hf Hf O O O O Hf O O Hf O O O O Hf Hf Hf O Hf O O O O O Hf O O O O O Hf O Hf Hf O Hf O O O Hf O Hf O O O O O Hf O O O P O O O O Dy O P O O Dy O P O P O O O P O P O O O O O", "tags": "10100011001001011011010010101011010110001111011001101101000110010101100012212221222112122222121212221112112111221111212111212122111122222121112111111111111111111111111111", "positions_angstrom": [[5.609, 7.993, 16.096], [5.356, 6.507, 5.866], [5.392, 1.864, 9.23], [4.18, 5.397, 5.705], [1.628, 4.806, 5.634], [1.114, 8.47, 7.8], [4.75, 3.034, 10.179], [4.012, 4.719, 12.393], [8.049, 5.33, 6.078], [6.78, 2.412, 8.531], [4.819, 1.129, 15.344], [6.089, 2.103, 6.014], [2.906, 4.525, 7.93], [4.903, 7.101, 12.647], [0.042, 10.028, 6.002], [8.276, 1.4, 12.175], [4.447, 5.851, 10.235], [6.75, 5.894, 5.273], [3.2, 5.54, 9.174], [6.114, 9.312, 12.079], [1.043, 8.726, 6.208], [5.66, 8.373, 9.642], [2.514, 9.02, 5.649], [9.442, 9.755, 8.334], [0.018, 1.72, 9.458], [4.476, 9.098, 7.552], [6.16, 8.36, 14.609], [7.927, 3.803, 6.587], [2.777, 10.058, 14.106], [8.487, 1.21, 6.783], [9.814, 5.293, 11.412], [1.138, 2.798, 9.708], [0.017, 8.71, 8.958], [2.546, 7.103, 11.834], [3.513, 2.834, 5.993], [1.607, 3.653, 10.956], [8.762, 0.824, 10.795], [0.571, 7.324, 5.548], [4.574, 1.642, 6.366], [4.758, 7.742, 8.386], [4.252, 3.202, 11.777], [8.944, 2.093, 9.695], [5.507, 0.538, 10.156], [5.298, 2.449, 12.675], [0.358, 5.767, 5.987], [0.331, 4.108, 11.822], [10.384, 0.476, 10.538], [5.62, 6.753, 7.449], [9.351, 6.058, 8.513], [10.423, 6.729, 11.806], [9.252, 5.131, 9.88], [4.083, 9.208, 5.972], [2.088, 5.058, 10.252], [1.104, 7.846, 11.738], [9.804, 0.37, 7.206], [9.531, 7.476, 9.205], [4.896, 7.964, 5.247], [0.142, 5.61, 7.608], [4.504, 1.344, 7.97], [7.846, 10.038, 10.327], [0.932, 8.664, 10.347], [0.369, 1.413, 7.91], [4.37, 0.25, 5.548], [3.925, 6.2, 11.77], [9.456, 5.36, 5.252], [0.887, 8.794, 13.108], [3.315, 7.041, 8.553], [6.121, 8.036, 13.037], [6.271, 9.655, 10.491], [8.207, 6.273, 7.399], [3.06, 4.377, 6.306], [7.349, 2.369, 6.995], [5.333, 4.99, 17.353], [9.909, 5.126, 24.697], [6.413, 7.933, 24.752], [8.276, 10.088, 20.726], [1.163, 9.084, 24.321], [9.911, 10.376, 24.698], [8.16, 3.833, 24.326], [6.606, 8.838, 20.629], [1.161, 7.614, 22.93], [1.16, 5.09, 22.739], [2.91, 5.126, 24.692], [9.495, 5.32, 18.642], [8.069, 0.611, 19.055], [2.911, 1.25, 23.222], [0.786, 10.268, 15.436], [8.163, 9.083, 24.325], [6.408, 2.683, 24.753], [6.41, 1.247, 23.228], [1.16, 3.834, 24.32], [8.159, 2.362, 22.939], [6.478, 0.848, 21.11], [2.912, 6.5, 23.222], [6.481, 1.987, 19.402], [4.669, 10.339, 22.74], [1.315, 2.24, 19.852], [2.912, 7.936, 24.748], [4.666, 5.09, 22.741], [4.661, 3.834, 24.323], [0.74, 7.544, 19.352], [4.711, 3.55, 18.775], [2.828, 7.559, 19.596], [8.162, 7.613, 22.936], [6.978, 5.534, 18.284], [9.875, 3.676, 20.757], [8.16, 5.087, 22.742], [3.293, 10.491, 16.026], [8.187, 4.697, 20.327], [3.092, 2.243, 18.947], [4.664, 7.614, 22.934], [9.909, 1.248, 23.225], [4.37, 0.955, 19.694], [3.218, 3.454, 20.899], [2.897, 6.133, 21.031], [6.409, 3.621, 20.745], [8.16, 10.338, 22.743], [6.341, 7.409, 19.195], [6.41, 5.124, 24.699], [9.666, 1.048, 21.057], [4.487, 6.106, 18.983], [0.399, 5.586, 16.711], [1.159, 10.339, 22.738], [9.833, 1.876, 19.186], [9.914, 7.935, 24.748], [4.795, 9.813, 20.7], [4.665, 9.084, 24.323], [1.159, 2.363, 22.931], [1.319, 4.136, 20.847], [0.037, 0.393, 17.821], [9.757, 6.334, 21.016], [1.955, 9.309, 17.363], [6.412, 6.497, 23.226], [4.662, 2.364, 22.933], [9.91, 6.499, 23.224], [6.412, 10.374, 24.701], [2.912, 10.376, 24.691], [1.486, 4.861, 18.926], [2.909, 2.686, 24.746], [4.532, 9.092, 16.496], [4.726, 4.788, 20.618], [4.638, 8.522, 19.104], [9.911, 2.685, 24.75], [2.979, 8.952, 20.898], [1.266, 10.171, 13.808], [7.483, 7.132, 12.776], [2.682, 2.756, 11.74], [7.192, 1.923, 15.302], [6.839, 7.958, 17.193], [8.941, 6.816, 16.93], [8.748, 6.316, 14.777], [0.528, 9.744, 16.95], [10.032, 8.628, 16.821], [2.818, 1.536, 17.196], [7.238, 2.801, 13.325], [5.411, 3.449, 16.107], [5.88, 1.961, 16.055], [6.455, 6.172, 20.905], [7.883, 5.878, 13.623], [4.961, 6.497, 16.157], [8.647, 7.701, 19.201], [8.621, 4.974, 12.523], [0.253, 4.716, 17.928], [6.766, 4.965, 14.028], [9.916, 7.596, 20.113], [8.128, 3.092, 19.034], [0.042, 3.23, 17.701], [9.876, 8.829, 20.991], [0.71, 0.856, 13.184], [6.015, 1.468, 17.498]]}, "structure_after_r2SCAN": {"cell_angstrom": [10.5, 10.5, 30.0], "elements": "Si Si Si O O O O O Si O O O O O O O O O Si O Si O O O Si O O O O O Si O Si O O Si Si O Si Si Si O O O Si O O O Si O O Si O Si Si O O O O O O O O Si O O O Si Si O Si Si Hf O O Hf Hf O Hf O O O O O O Hf O Hf O Hf Hf O O Hf Hf O O O O Hf O O Hf O O O O Hf Hf Hf O Hf O O O O O Hf O O O O O Hf O Hf Hf O Hf O O O Hf O Hf O O O O O Hf O O O P O O O O Dy O P O O Dy O P O P O O O P O P O O O O O", "tags": "10100011001001011011010010101011010110001111011001101101000110010101100012212221222112122222121212221112112111221111212111212122111122222121112111111111111111111111111111", "positions_angstrom": [[5.521, 7.655, 15.84], [5.356, 6.507, 5.866], [5.391, 1.854, 9.236], [4.18, 5.397, 5.705], [1.628, 4.806, 5.634], [1.114, 8.47, 7.8], [4.755, 3.02, 10.199], [4.191, 4.752, 12.418], [8.049, 5.33, 6.078], [6.78, 2.412, 8.531], [4.696, 0.773, 15.036], [6.089, 2.103, 6.014], [2.906, 4.525, 7.93], [4.804, 7.248, 12.54], [0.042, 10.028, 6.002], [8.264, 1.426, 12.109], [4.442, 5.822, 10.215], [6.75, 5.894, 5.273], [3.194, 5.532, 9.164], [6.296, 9.271, 12.03], [1.043, 8.726, 6.208], [5.67, 8.373, 9.633], [2.514, 9.02, 5.649], [9.442, 9.755, 8.334], [0.106, 1.681, 9.472], [4.476, 9.098, 7.552], [6.283, 8.136, 14.489], [7.927, 3.803, 6.587], [2.561, 10.141, 13.769], [8.487, 1.21, 6.783], [9.799, 5.125, 11.321], [1.377, 2.573, 9.76], [0.017, 8.71, 8.958], [2.487, 6.968, 11.819], [3.513, 2.834, 5.993], [1.687, 3.568, 10.952], [8.778, 0.858, 10.743], [0.571, 7.324, 5.548], [4.574, 1.642, 6.366], [4.758, 7.742, 8.386], [4.347, 3.219, 11.813], [9.056, 2.152, 9.696], [5.484, 0.527, 10.164], [5.397, 2.456, 12.698], [0.358, 5.767, 5.987], [0.317, 3.94, 11.712], [10.392, 0.434, 10.536], [5.62, 6.753, 7.449], [9.351, 6.058, 8.513], [10.392, 6.562, 11.717], [9.218, 5.059, 9.807], [4.083, 9.208, 5.972], [2.094, 4.98, 10.231], [1.05, 7.692, 11.68], [9.804, 0.37, 7.206], [9.526, 7.471, 9.208], [4.896, 7.964, 5.247], [0.142, 5.61, 7.608], [4.504, 1.344, 7.97], [7.847, 10.118, 10.211], [0.925, 8.596, 10.348], [0.369, 1.413, 7.91], [4.37, 0.25, 5.548], [3.929, 6.187, 11.744], [9.456, 5.36, 5.252], [0.758, 8.589, 13.057], [3.315, 7.041, 8.553], [6.172, 7.948, 12.902], [6.305, 9.666, 10.446], [8.207, 6.273, 7.399], [3.06, 4.377, 6.306], [7.349, 2.369, 6.995], [5.2, 4.616, 17.035], [9.712, 4.692, 24.392], [6.215, 7.499, 24.447], [8.094, 9.668, 20.419], [0.965, 8.65, 24.016], [9.714, 9.942, 24.393], [7.963, 3.399, 24.021], [6.413, 8.435, 20.374], [0.964, 7.18, 22.626], [0.962, 4.656, 22.434], [2.712, 4.692, 24.388], [9.317, 4.913, 18.308], [7.893, 0.216, 18.76], [2.714, 0.816, 22.918], [0.985, 9.741, 15.457], [7.966, 8.649, 24.021], [6.211, 2.249, 24.448], [6.213, 0.813, 22.923], [0.963, 3.4, 24.016], [7.961, 1.928, 22.634], [6.303, 0.432, 20.807], [2.714, 6.066, 22.918], [6.286, 1.587, 19.122], [4.472, 9.905, 22.435], [1.12, 1.876, 19.575], [2.715, 7.502, 24.443], [4.469, 4.656, 22.436], [4.464, 3.4, 24.018], [0.542, 7.096, 19.101], [4.498, 3.21, 18.451], [2.64, 7.263, 19.217], [7.964, 7.179, 22.632], [6.804, 5.149, 18.028], [9.672, 3.275, 20.407], [7.963, 4.653, 22.438], [3.178, 10.18, 15.735], [7.967, 4.292, 19.993], [2.899, 1.896, 18.684], [4.466, 7.18, 22.63], [9.711, 0.814, 22.92], [4.145, 0.624, 19.491], [3.005, 3.092, 20.598], [2.687, 5.742, 20.681], [6.185, 3.23, 20.423], [7.963, 9.904, 22.438], [6.138, 7.039, 18.928], [6.213, 4.69, 24.395], [9.471, 0.628, 20.775], [4.313, 5.772, 18.649], [0.172, 5.131, 16.344], [0.962, 9.905, 22.434], [9.643, 1.502, 18.937], [9.717, 7.502, 24.444], [4.606, 9.432, 20.396], [4.467, 8.65, 24.018], [0.961, 1.929, 22.627], [1.115, 3.801, 20.508], [-0.003, -0.066, 17.752], [9.563, 5.892, 20.726], [1.906, 8.792, 17.463], [6.215, 6.064, 22.922], [4.464, 1.93, 22.628], [9.713, 6.065, 22.92], [6.214, 9.94, 24.397], [2.715, 9.942, 24.386], [1.302, 4.42, 18.54], [2.712, 2.252, 24.442], [4.315, 8.662, 16.104], [4.499, 4.438, 20.296], [4.477, 8.206, 18.774], [9.714, 2.252, 24.445], [2.808, 8.558, 20.6], [1.034, 9.97, 13.739], [7.366, 6.863, 12.554], [2.76, 2.826, 11.882], [7.145, 1.358, 15.173], [6.687, 7.627, 16.997], [8.79, 6.47, 16.677], [8.918, 6.415, 14.465], [0.522, 9.266, 16.95], [10.0, 8.201, 16.714], [2.669, 1.135, 16.945], [7.312, 2.671, 13.447], [5.463, 3.034, 15.843], [5.788, 1.502, 15.819], [6.245, 5.771, 20.621], [7.97, 5.785, 13.505], [4.927, 6.137, 15.832], [8.461, 7.29, 18.945], [8.614, 4.798, 12.439], [0.048, 4.28, 17.576], [7.003, 4.867, 14.2], [9.728, 7.172, 19.854], [7.913, 2.694, 18.717], [-0.188, 2.794, 17.377], [9.684, 8.396, 20.744], [0.139, 0.566, 13.41], [5.746, 0.989, 17.263]]}, "notes_on_the_results": {"known_limit": "Where our DFT code holds a lanthanide's 4f shell in the core, it uses pslibrary's PAW files with an added f projector. That projector was set by agreement with VASP, so a repeat in VASP isn't wholly independent. "}, "run_times": ["melt and quench of 2 cells with the learned potential PET-MAD, 64 runs (170 atoms): 3,767 to 6,128 s each on 4 vCPUs (AMD EPYC).", "r²SCAN relaxation in our DFT code, 128 runs (170 atoms): 126 to 942 s each on 16 vCPUs (AMD EPYC, Intel Xeon).", "HSE06 single point in our DFT code, 4 runs (170 atoms): 458 to 932 s each on 16 vCPUs (AMD EPYC, Intel Xeon)."]}